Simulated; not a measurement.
{"formula": "NH4AgWS4", "space_group": "I-4", "property": "Bader charges", "method": {"name": "r²SCAN+rVV10, with Bader's analysis of the density", "program": "our DFT code", "known_error": "In our tests on over 100 crystals, our DFT code's and VASP's mean charges of an element differed by 0.01 e in the median, and by about 0.3 e at most, in perchlorates, where our DFT code's match a calculation with all the electrons."}, "notes": ["A Bader charge is not an oxidation state: in a salt it's usually smaller, and in an alloy it also counts how the atoms share the space.", "Our own script averages the atoms' charges, and gives any maximum of the density on a bond between two like atoms of a non-metal or metalloid to those atoms.", "The values leave out spin–orbit coupling.", "The remaining notes are on the crystal's structure and ground state.", "r²SCAN+rVV10 puts Cu's and Ag's filled d levels too high, so such a compound's gap is typically 0.6 to 1.1 eV too narrow, and can close."], "structure": {"cell": {"a": 7.914, "c": 5.829}, "sites": [["Ag", "2a", 0, 0, 0], ["W", "2b", 0, 0, 0.5], ["N", "2c", 0, 0.5, 0.25], ["H", "8g", 0.0442, 0.4024, 0.3496], ["S", "8g", 0.1219, 0.7992, 0.7062]], "relaxed_in": "r²SCAN+rVV10", "starting_structure": "a calculated one from the Materials Project"}, "values": {"mean_charges_e": {"Ag": 0.4, "W": 1.77, "N": -1.14, "H": 0.49, "S": -0.74}, "mean_basin_volumes_Å3": {"Ag": 20.9, "W": 14.4, "N": 16.0, "H": 3.1, "S": 29.7}}, "ground_state": {"method": "r²SCAN+rVV10", "program": "our DFT code", "energy_above_hull_meV_per_atom": 28, "magnetic_order": "none"}, "run_times": {"this_property": ["Our DFT code, r²SCAN+rVV10 single point with Bader charges (11 atoms, 256 k-points): 31 s on 4 vCPUs (AMD EPYC)."]}}